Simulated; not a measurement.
{"property": "binding energies and charge levels of a defect pair", "host": "SiGe, ordered as zinc blende (the real alloy is random)", "formula": "SiGe", "space_group": "F-43m", "defect": "an interstitial H next to an interstitial H", "symbol": "H_i–H_i", "method": "The defects' values and the gaps are calculated by DFT, and not measured. The main ones are the hybrid HSE06's, with r²SCAN's beside them where those were obtained. The program is the DFT code, a plane-wave PAW code, at 420 eV, with one mean-value k-point in each supercell. In every functional the cell is held at r²SCAN's lattice, and the host's sites and the distances between them are r²SCAN's. At each charge r²SCAN relaxed many starts in the small cell (sites, bonds made or broken, spins and random moves), and the best of those in the main cell. HSE06 then relaxed the best few at the charges that might be stable, with further starts where a carrier might settle on one atom. In the main cell the lowest states' energies add r²SCAN's change from that k-point to a 2×2×2 mesh. Charged cells have Kumagai and Oba's correction (Phys. Rev. B 89, 195205), by our own code, with the static permittivity. Band edges are the perfect crystal's in the same functional, a hybrid's from a coarse mesh plus r²SCAN's change to a fine one, and they aren't shifted to the measured gap. As a check of the size, r²SCAN's lowest structures were relaxed again in the large cell. There is no spin–orbit coupling, dispersion term or vibrational energy. Each run's spin is collinear and fixed. Open shells with no net spin were tried only on dangling bonds in a covalent crystal, or where some moments had turned over by themselves. Holes on separate anions were mostly tried only with parallel spins, so their net spin is undecided.", "known_error": "Against 60 measured levels of pairs, most of them in Si and none a deep one in an oxide, this method's HSE06 missed by 0.09 eV on average and by at most 0.42, so close levels or spins may be in the wrong order, and 14 of the 60 came out metastable or at or beyond a band's edge. Against 18 measured binding energies HSE06 missed by 0.21 eV on average and by at most 0.74, nearly always binding too strongly. Other functionals' values weren't checked against measurements. Levels in wide-gap oxides and nitrides are probably less sure, since they move with the share of exact exchange. The large cell moved about 95% of r²SCAN's levels and bindings by 0.09 eV or less, though it tends to move a layered host's further. Searching 61 defects again, with three times the random moves, found a lower state in HSE06 for 5 of them, by 0.2 to 0.5 eV, and at 7 of 183 stable charges.", "definitions": "The two parts are nearest neighbours of their kinds of site, and an interstitial lies beside its partner or on an atom beside it. A binding energy is the separate parts' energy less the pair's, so it's positive where they attract. At a fixed charge the parts share it in the cheapest way that their counted states allow, which may leave a hole (h⁺) or an electron (e⁻) to the crystal. At a given Fermi level each has its own stable charge, and electrons come and go at that level. A neutral defect is the lowest of its neutral state and its charged ones with their carriers given to the crystal, at the band's edge or self-trapped. Each charge has the lowest sites, shape and spin that were found for it, so a level may join states on unlike sites. Levels are thermodynamic. Stable charges, structures and unlabelled values are HSE06's. A level at or just beyond an edge is of a localised state, and may lie inside the real gap, above all where HSE06's is too narrow. Another functional's values are for the same charges, from its own valence band, and may lie outside its own gap. They're left out where no such state was obtained in it, or its lowest isn't counted. A state isn't counted if a carrier has over 30% of its weight spread on the far half of the atoms, so shallow, hydrogen-like levels are missing, and such a donor or acceptor shows as charged across the gap. Nor is one in which the host breaks down at an extreme charge, by joining its anions with more holes than the parts bring or by further atoms leaving their sites, though most that have a milder charge's shape do count, as do most pairs with v_O at +2. Such states weren't searched in full. A state's energy is its cell's less the perfect cell's, with its electrons exchanged at the valence band's top and no reservoir for its atoms. Its nearest atoms are in Å from its middle. An atom's moment is the spin in its share of the cell, which can be a neighbour's dangling bond's. A small v is a vacancy.", "notes_with_values_in_HSE06_unless_they_name_another_method": [], "band_gap_eV": {"HSE06": 1.1, "r2SCAN": 0.77}, "binding_energies": {"at_fixed_charge": [{"reaction": "H_i(-1) + H_i(+1) → H_i–H_i(0)", "binding_eV": {"HSE06": 1.9, "r2SCAN": 1.76, "r2SCAN_in_the_large_cell": 1.76}}], "by_fermi_level_in_HSE06": [{"fermi_level": "the valence band's top", "reaction": "H_i(+1) + H_i(+1) + 2 e⁻ → H_i–H_i(0)", "binding_eV": {"HSE06": 0.91}}, {"fermi_level": "mid-gap", "reaction": "H_i(-1) + H_i(-1) → H_i–H_i(0) + 2 e⁻", "binding_eV": {"HSE06": 1.79}}, {"fermi_level": "the conduction band's bottom", "reaction": "H_i(-1) + H_i(-1) → H_i–H_i(0) + 2 e⁻", "binding_eV": {"HSE06": 0.69}}], "between_neutral_defects_in_HSE06": {"binding_eV": {"HSE06": 2.51}, "with_their_carriers_in_the_crystal": []}}, "stable_charges_in_HSE06": [0], "charge_transition_levels": [], "parts_alone": {"H_i": {"stable_charges_in_HSE06": [1, -1], "charge_transition_levels": [{"transition": "(+1/-1)", "above_valence_band_eV": {"HSE06": 0.49, "r2SCAN": 0.29, "r2SCAN_in_the_large_cell": 0.29}, "below_conduction_band_in_HSE06_eV": 0.6}], "levels_of_metastable_charges_between": [{"transition": "(+1/0)", "above_valence_band_eV": {"HSE06": 0.8, "r2SCAN": 0.55, "r2SCAN_in_the_large_cell": 0.52}, "below_conduction_band_in_HSE06_eV": 0.3}, {"transition": "(0/-1)", "above_valence_band_eV": {"HSE06": 0.19, "r2SCAN": 0.03, "r2SCAN_in_the_large_cell": 0.06}, "below_conduction_band_in_HSE06_eV": 0.91}]}}, "states": [{"method": "HSE06, with r²SCAN's change to the finer mesh in its energy", "charge": 2, "stable_for_fermi_levels_eV": null, "net_spin_μB": 0, "structure": "One H lies between the sites, with 1 Si at 1.56 Å and 1 Ge at 1.71 Å. One H lies between the sites, with 1 Si at 1.58 Å and 1 Ge at 1.68 Å. Those two atoms are 3.03 Å apart. Of the host's other atoms, these have drawn apart: Ge–Si from 2.40 to 3.21 Å and Si–Ge from 2.40 to 3.21 Å.", "energy_eV": {"HSE06": -29.438}, "of_which_Kumagai_Oba_correction_eV": 0.388}, {"method": "HSE06, with r²SCAN's change to the finer mesh in its energy", "charge": 0, "stable_for_fermi_levels_eV": [0.0, 1.1], "net_spin_μB": 0, "structure": "One H lies between the sites, with 1 H at 0.76 Å, 3 Si at 2.16 to 2.46 Å and 2 Ge at 2.53 to 2.55 Å. One H lies between the sites, with 1 H at 0.76 Å, 3 Si at 2.17 to 2.44 Å and 2 Ge at 2.53 to 2.54 Å. Those two atoms are 0.76 Å apart.", "energy_eV": {"HSE06": -30.638}, "of_which_Kumagai_Oba_correction_eV": 0, "nearest_atoms": ["H 0.26 0.28 0.00", "H -0.26 -0.28 0.00", "Si 1.41 1.40 -1.45", "Si -1.40 -1.41 -1.44", "Si -1.40 1.40 1.37", "Si 1.41 -1.40 1.37", "Ge 0.00 2.79 -0.03", "Ge 0.01 -2.80 -0.03", "Ge -2.79 0.00 -0.03", "Ge 2.80 0.00 -0.03", "Ge 0.00 0.00 2.76", "Ge 0.00 0.00 -2.82"], "next_state_found": {"method": "HSE06, with r²SCAN's change to the finer mesh in its energy", "higher_by_eV": {"HSE06": 0.14}, "net_spin_μB": 0, "structure": "One H lies between the sites, with 1 H at 0.75 Å, 2 Ge at 2.22 to 2.30 Å and 1 Si at 2.42 Å. One H lies between the sites, with 1 H at 0.75 Å, 3 Ge at 2.25 to 2.65 Å and 1 Si at 2.41 Å. Those two atoms are 0.75 Å apart."}}], "search": {"charges_tried": [-2, -1, 0, 1, 2, 3, 4], "r2SCAN_relaxations_in_the_small_cell": 413, "r2SCAN_relaxations_in_the_main_cell": 42, "HSE06_relaxations": 6}, "host_crystal": {"lattice": "relaxed in r²SCAN", "primitive_cell_Å": ["2.7725 -2.7725 0.0000", "-2.7725 0.0000 -2.7724", "2.7725 2.7725 0.0000"], "atoms_Å": ["Ge 2.7725 2.7725 0.0000", "Si 1.3863 -1.3863 -1.3862"], "static_permittivity_in_r2SCAN_xx_yy_zz": [13.0, 13.0, 13.0], "supercells": {"small": {"atoms": 64, "nearest_image_Å": 11.1}, "main": {"atoms": 216, "nearest_image_Å": 16.6, "matrix": [[3, 6, 3], [3, 0, 3], [3, 0, -3]], "k_point": [0.23, -0.23, -0.25]}, "large": {"atoms": 512, "nearest_image_Å": 22.2}}}, "run_times": ["search of many r²SCAN relaxations, four at a time, in the small cell, 9 runs (65 to 66 atoms): 667 to 1,572 s each on 16 vCPUs (AMD EPYC).", "r²SCAN relaxation, in the main cell, 43 runs: 5 to 14 s each on one H100.", "HSE06 band edges, in the primitive cell (2 atoms): 12 s on 32 vCPUs (AMD EPYC).", "r²SCAN band edges, in the primitive cell, 2 runs (2 atoms): 7 to 19 s each on 32 vCPUs (AMD EPYC).", "HSE06 relaxation, in the main cell, 7 runs: 10 to 12 s each on one H100.", "r²SCAN single point, in the main cell on 2×2×2 k-points, 16 runs: 7 to 13 s each on one H100.", "r²SCAN single point, in the main cell, 4 runs: 4 s each on one H100.", "r²SCAN relaxation, in the large cell, 3 runs: 13 to 21 s each on one H100."]}